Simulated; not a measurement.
{"title": "The residual resistivity of Mo3Al (A15) with Al on sites of Mo, 12.0 for each 100 of all its sites, which is 16% of its Mo sites", "composition, at.%": {"Al": 37.0, "Mo": 63.0}, "the perfect crystal": "Mo3Al (A15), Pm-3n (223)", "series": ["The residual resistivity of Mo3Al (A15) with Al on sites of Mo", "The residual resistivity of Mo3Al (A15) with defects, about 12 for each 100 of all the crystal's sites", "The residual resistivity of aluminides with Al on sites of the other element, about 12 for each 100 of all the crystal's sites"], "method": "The Kubo–Greenwood formula, summed by our own script on the levels and velocities of plane-wave PAW DFT in VASP 6.6.1, in r²SCAN, PBEsol and LDA, all on structures that PBEsol relaxed at 400 eV on 2×2×2 k-points. Each method has one self-consistent run on each cell, on 8 other inequivalent k-points, at 400 eV, with a Gaussian smearing of 0.1 eV and the PBE PAW datasets Al and Mo. The runs have no spin, and no moments were tried. A periodic cell conducts perfectly by itself, so each one's conductivity, as a mean over directions, was summed with an added scattering rate η of 0.1 to 0.5 eV (a Lorentzian's half width), and fitted to 1/(ρ + aη) + cη. The result is the cells' mean ρ, and the extrapolation is our own. The atoms are at rest, so it leaves out phonons, as well as grain boundaries, surfaces, spin–orbit coupling and localisation beyond the cell.", "structures found by": "Three supercells of different shapes each had 48 Al and 144 Mo sites. In each, 23 random Mo atoms were replaced by Al. Each cell was shaken and relaxed on the learned potential PET-MAD, and PBEsol then relaxed its atoms and its cell. The disorder is frozen in, and wasn't annealed. We didn't calculate whether the crystal would hold so much, or would hold it in this form, so a real film may instead have other defects, clusters or a second phase.", "our tests": "We compared about 680 of our results with about 3 defects for each 100 sites, in PBEsol, with the dilute limit by another method and program, which they needn't match exactly. In hosts with ample carriers, about 530 defects with no spin gave a median of 0.99 times that limit, with four fifths between 0.78 and 1.22 times, and all between 0.3 and 2.5. Another 70 weak scatterers, whose limit is under 5 µΩ·cm, gave 0.8 to 2.3 times, and 34 that were run with spin 0.2 to 1.9. In semimetals and other hosts with few carriers, 46 gave 0.1 to 3.3 times. That leaves out the cases that we call unresolved and ten whose guests lay in another place, and no larger amount was compared. The functionals share these errors, so their spread is no bound on them.", "lab check": "This method narrowly passed its lab check on crystals. r²SCAN (or PBEsol, for three with moments) was off by a factor of 1.32 on average, where our limit for passing is 1.35, against the measured residual resistivities of 21 crystals with 2 to 26% of vacancies or solutes. It gave 0.6 to 1.3 times the measured value, but 3.5 times for one nitride whose perfect crystal is unstable. It put in the right order all ten pairs that differ only in amount, and whose measured values differ by over 20%. None had interstitials or exchanged atoms, and none was of NiAl, TiN, Ru, Mo, Rh or Ir.", "results": {"r²SCAN": {"the residual resistivity, in µΩ·cm": 150, "the same from each cell alone, µΩ·cm": [150, 155, 146], "the same from η of 0.2 to 0.6 eV, µΩ·cm": 149, "the same for the perfect crystal, which should give zero, µΩ·cm": 5.1, "states at the Fermi level, per eV and atom": 0.51, "the perfect crystal's states there": 0.4}, "PBEsol": {"the residual resistivity, in µΩ·cm": 148, "the same from each cell alone, µΩ·cm": [146, 151, 146], "the same from η of 0.2 to 0.6 eV, µΩ·cm": 146, "the same for the perfect crystal, which should give zero, µΩ·cm": 6.0, "states at the Fermi level, per eV and atom": 0.55, "the perfect crystal's states there": 0.4}, "LDA": {"the residual resistivity, in µΩ·cm": 147, "the same from each cell alone, µΩ·cm": [145, 150, 146], "the same from η of 0.2 to 0.6 eV, µΩ·cm": 145, "the same for the perfect crystal, which should give zero, µΩ·cm": 6.0, "states at the Fermi level, per eV and atom": 0.55, "the perfect crystal's states there": 0.4}}, "the methods' range, as % of their mean": 2, "the resistivity over the number of defects for each 100 of all the sites, µΩ·cm": {"r²SCAN": 13, "PBEsol": 12, "LDA": 12}, "the relaxed cells, in PBEsol": {"density, g/cm³": 7.85, "the perfect crystal's density, g/cm³": 8.84, "swelling over the perfect crystal with as many sites, % by volume (unsure by 0.5 points or more)": 0.8, "the largest principal strain of any cell against the perfect crystal, at equal volumes, % (unsure by up to 2 points)": 0.3, "rms move of the atoms from their sites, Å": 0.05, "shortest and typical distance from an atom of the first element to the nearest of the second, Å": {"Al–Al": [2.48, 2.72], "Al–Mo": [2.46, 2.71], "Mo–Mo": [2.33, 2.43]}}, "the first cell": {"vectors, Å": [[-0.014, -9.858, -9.824], [0.013, -9.864, 9.83], [-14.757, -0.001, -0.021]], "atoms, Å": [["Al", -9.84, -14.81, -0.01], ["Al", -7.37, -12.35, 2.47], ["Al", -9.84, -9.85, -4.93], ["Al", -7.4, -7.4, -2.46], ["Al", -6.17, -9.78, -2.5], ["Al", -9.85, -9.86, -0.02], ["Al", -7.36, -7.4, 2.47], ["Al", -9.81, -9.87, 4.92], ["Al", -7.38, -7.43, 7.36], ["Al", -7.41, -6.16, 4.91], ["Al", -9.86, -4.95, -4.92], ["Al", -7.38, -2.48, -2.47], ["Al", -7.38, -11.12, 4.92], ["Al", -9.84, -4.92, -0.04], ["Al", -7.33, -2.48, 2.44], ["Al", -8.57, -4.87, 2.38], ["Al", -9.87, -14.78, -4.9], ["Al", -7.46, -12.32, -2.45], ["Al", -6.16, -14.9, -2.38], ["Al", -9.84, -0.02, -0.01], ["Al", -7.38, -7.43, -7.38], ["Al", -8.61, -9.94, -7.43], ["Al", -9.9, -7.36, -6.16], ["Al", -4.89, -14.78, 0.01], ["Al", -2.46, -12.31, 2.46], ["Al", -2.39, -13.55, 0.04], ["Al", -4.93, -9.87, -4.94], ["Al", -2.48, -7.38, -2.47], ["Al", -4.86, -7.33, -1.26], ["Al", -4.94, -9.9, 0.01], ["Al", -2.48, -7.41, 2.49], ["Al", -4.94, -7.4, 1.25], ["Al", -4.94, -9.9, 4.92], ["Al", -2.45, -7.42, 7.35], ["Al", -2.45, -6.18, 4.92], ["Al", -4.93, -14.8, 4.88], ["Al", -2.45, -12.32, 7.37], ["Al", -1.24, -4.99, -2.4], ["Al", -2.5, -13.57, 4.85], ["Al", -4.91, -4.89, -0.01], ["Al", -2.46, -12.31, -7.37], ["Al", -4.93, -14.76, -4.86], ["Al", -2.42, -12.29, -2.45], ["Al", -4.84, -12.27, -3.7], ["Al", -4.84, -12.33, -1.21], ["Al", -2.4, -13.53, -4.96], ["Al", -4.91, -9.87, 9.81], ["Al", -2.46, -7.41, -7.38], ["Al", -1.26, -9.9, -7.31], ["Al", -14.75, -14.78, -0.04], ["Al", -12.28, -12.29, 2.45], ["Al", -12.29, -13.55, -0.01], ["Al", -0.01, -9.85, -4.87], ["Al", -12.31, -7.4, -2.45], ["Al", -0.03, -9.84, 0.02], ["Al", -12.32, -7.38, 2.43], ["Al", -13.52, -9.85, 2.43], ["Al", 0.0, -9.84, 4.89], ["Al", -12.3, -7.41, 7.33], ["Al", -14.73, -14.8, 4.88], ["Al", -12.27, -12.32, 7.36], ["Al", -12.27, -13.56, 4.89], ["Al", -14.75, -4.92, -0.04], ["Al", -12.3, -12.32, -7.37], ["Al", -11.08, -4.93, 2.44], ["Al", -14.72, -4.94, 4.89], ["Al", -12.32, -12.32, -2.46], ["Al", 0.01, -9.84, 9.78], ["Al", -12.3, -7.42, -7.4], ["Al", -13.54, -9.91, -7.32], ["Al", -14.76, -17.11, 1.2], ["Mo", -8.58, -14.83, 2.42], ["Mo", -6.16, -14.83, 2.43], ["Mo", -9.82, -12.33, 1.22], ["Mo", -9.82, -12.35, 3.66], ["Mo", -7.42, -11.12, 0.02], ["Mo", -7.39, -13.57, -0.01], ["Mo", -8.67, -9.87, -2.45], ["Mo", -9.85, -7.4, -3.63], ["Mo", -9.84, -7.38, -1.24], ["Mo", -7.41, -6.17, -4.92], ["Mo", -7.37, -8.63, -4.88], ["Mo", -8.6, -9.85, 2.45], ["Mo", -6.16, -9.85, 2.47], ["Mo", -9.83, -7.39, 1.23], ["Mo", -9.84, -7.42, 3.66], ["Mo", -7.36, -6.18, 0.01], ["Mo", -7.4, -8.64, 0.02], ["Mo", -8.61, -9.85, 7.36], ["Mo", -6.14, -9.85, 7.36], ["Mo", -9.81, -7.41, 6.13], ["Mo", -9.85, -17.27, -1.25], ["Mo", -7.37, -8.64, 4.89], ["Mo", -8.61, -4.94, -2.46], ["Mo", -6.16, -4.96, -2.46], ["Mo", -9.82, -12.34, 6.14], ["Mo", -9.83, -2.47, -1.25], ["Mo", -7.38, -13.63, 4.91], ["Mo", -6.06, -4.96, 2.51], ["Mo", -9.84, -2.46, 1.21], ["Mo", -9.84, -12.32, -6.13], ["Mo", -7.36, -1.25, -0.01], ["Mo", -7.36, -3.7, 0.0], ["Mo", -8.66, -14.78, -2.5], ["Mo", -9.87, -12.32, -3.68], ["Mo", -9.89, -12.33, -1.22], ["Mo", -7.39, -11.11, -4.91], ["Mo", -7.43, -13.51, -4.94], ["Mo", -6.1, -9.87, -7.38], ["Mo", -9.85, -17.28, 1.15], ["Mo", -7.37, -16.03, -0.01], ["Mo", -7.38, -18.51, -0.01], ["Mo", -3.69, -14.81, 2.45], ["Mo", -1.24, -14.81, 2.46], ["Mo", -4.9, -12.32, 1.28], ["Mo", -4.92, -12.34, 3.68], ["Mo", -2.51, -11.04, 0.01], ["Mo", -3.64, -9.83, -2.46], ["Mo", -1.22, -9.83, -2.45], ["Mo", -4.94, -7.42, -3.77], ["Mo", -2.47, -6.21, -4.91], ["Mo", -2.47, -8.63, -4.94], ["Mo", -3.7, -9.85, 2.46], ["Mo", -1.28, -9.87, 2.45], ["Mo", -4.93, -7.39, 3.77], ["Mo", -2.48, -6.14, 0.01], ["Mo", -2.48, -8.6, 0.0], ["Mo", -3.67, -9.87, 7.39], ["Mo", -1.22, -9.88, 7.37], ["Mo", -4.86, -7.45, 6.14], ["Mo", -4.92, -17.26, -1.2], ["Mo", -2.47, -8.7, 4.93], ["Mo", -3.76, -4.94, -2.52], ["Mo", -4.9, -12.35, 6.17], ["Mo", -4.92, -2.47, -1.23], ["Mo", -2.45, -11.04, 4.91], ["Mo", -3.69, -4.93, 2.46], ["Mo", -1.21, -4.93, 2.45], ["Mo", -4.9, -2.47, 1.22], ["Mo", -4.9, -12.35, -6.2], ["Mo", -2.46, -1.23, 0.01], ["Mo", -2.46, -3.67, -0.01], ["Mo", -3.64, -14.8, -2.43], ["Mo", -1.23, -14.78, -2.47], ["Mo", -2.51, -11.03, -4.91], ["Mo", -3.77, -9.84, -7.39], ["Mo", -4.92, -17.24, 1.21], ["Mo", -4.92, -7.39, -6.15], ["Mo", -2.46, -16.08, -0.04], ["Mo", -2.48, -18.48, -0.02], ["Mo", -13.49, -14.82, 2.43], ["Mo", -11.07, -14.81, 2.45], ["Mo", 0.0, -12.28, 1.21], ["Mo", -0.01, -12.31, 3.69], ["Mo", -12.3, -11.02, 0.0], ["Mo", -13.55, -9.85, -2.46], ["Mo", -11.08, -9.87, -2.48], ["Mo", -14.75, -7.37, -3.7], ["Mo", -0.01, -7.39, -1.22], ["Mo", -12.29, -6.23, -4.94], ["Mo", -12.28, -8.63, -4.93], ["Mo", -11.0, -9.85, 2.46], ["Mo", -0.04, -7.39, 1.23], ["Mo", -0.02, -7.41, 3.67], ["Mo", -12.31, -6.13, 0.01], ["Mo", -12.3, -8.62, 0.0], ["Mo", -13.52, -9.88, 7.34], ["Mo", -11.07, -9.87, 7.37], ["Mo", -0.01, -7.39, 6.15], ["Mo", -0.02, -17.25, -1.28], ["Mo", -12.31, -6.14, 4.88], ["Mo", -12.27, -8.62, 4.87], ["Mo", -13.48, -4.92, -2.51], ["Mo", -11.07, -4.93, -2.47], ["Mo", -14.7, -12.31, 6.12], ["Mo", -14.74, -2.47, -1.26], ["Mo", -12.29, -11.02, 4.9], ["Mo", -13.58, -4.91, 2.42], ["Mo", -14.74, -2.43, 1.2], ["Mo", -14.76, -12.32, -6.14], ["Mo", -12.3, -1.24, 0.01], ["Mo", -12.31, -3.69, 0.0], ["Mo", -13.52, -14.8, -2.49], ["Mo", -11.09, -14.8, -2.45], ["Mo", -0.01, -12.31, -3.68], ["Mo", -0.01, -12.29, -1.22], ["Mo", -12.29, -11.11, -4.93], ["Mo", -12.31, -13.56, -4.93], ["Mo", -11.08, -9.85, -7.4], ["Mo", -14.75, -7.42, -6.13], ["Mo", -12.31, -16.09, -0.02], ["Mo", -12.29, -18.48, -0.04]]}, "run_times": ["relaxations with the learned potential PET-MAD, and not DFT, 4 runs (192 atoms): 26 to 32 s each on 4 vCPUs (AMD EPYC, Intel Xeon).", "PBEsol relaxation, in VASP, 4 runs (192 atoms): 812 to 1,608 s each on 32 vCPUs (AMD EPYC).", "r²SCAN single point with optical matrix elements, in VASP, 6 runs (192 atoms): 1,149 to 2,728 s each on 32 vCPUs (AMD EPYC, Intel Xeon).", "PBEsol single point with optical matrix elements, in VASP, 6 runs (192 atoms): 1,198 to 1,819 s each on 32 vCPUs (AMD EPYC).", "LDA single point with optical matrix elements, in VASP, 6 runs (192 atoms): 914 to 1,839 s each on 32 vCPUs (AMD EPYC, Intel Xeon)."]}